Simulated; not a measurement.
{"step": "TiCpCl2* + AlH(CH3)2Cl* → TiHCpCl2* + Al(CH3)2Cl*", "abbreviations": {"Cp": "cyclopentadienyl, C5H5"}, "face": "Al₃Ti(110)", "about": "Part of a network of reactions for the thermal atomic layer deposition of Al3Ti on itself. The slab was cut from the crystal at rev-vdW-DF2's lattice (a = 3.833, c = 8.610 Å), and is 8.1 Å thick, with its lowest 57% of atoms held and Al outermost. In rev-vdW-DF2 it had the lowest surface energy of 23 endings of 9 low-index faces that aren't polar, each in its smallest cell, at chemical potentials midway between those of the film's equilibria with its two neighbouring solids. In rev-vdW-DF2's tests of this slab with Cl, CO and an adatom, a finer k-mesh than the energies' moved an energy of adsorption by up to 0.03 eV (1.9%), a wider cell (where the site was the same) by 0.007 eV (0.5%), and more held layers by 0.07 eV (4.5%), where the percentages are of those energies' mean size.", "method": "Plane-wave PAW DFT in our DFT code. rev-vdW-DF2 made the structures and vibrations, from starts that learned potentials proposed, and r²SCAN+rVV10, optB88-vdW and RPBE are single points on those structures. optB88-vdW is close kin to rev-vdW-DF2, so their agreement shows little, and RPBE has no dispersion, so it binds large fragments too weakly. A star marks what is adsorbed. Each fragment is alone in its cell on a clean face, where a film that grows is crowded and rough. Energies are electronic, with no zero-point energy unless they say so. The slab is Al88Ti24, with its lowest 64 atoms held, in a cell of 1.87 nm² by 27.5 Å, with a dipole correction. Its k-mesh is 2×2 shifted for structures and 2×2 shifted for energies, which are extrapolated from a Gaussian smearing of 0.2 eV. Each energy had a search for lower electronic states. rev-vdW-DF2's also tested for a magnet, and the other methods have spin only where it found one. Wavenumbers are with the slab held still, so by the reduced mass the stretch of a bond to one of its atoms is too low, by up to about half where that atom is much the lighter. Reactants and products are each at their lowest found, and apart, from runs that aren't among those timed here. For a metal complex that any cycle doses, a whole silane, H2, O2, O3 and N2O, that is only among the forms in which it lands from the gas. Atoms count as bonded within 1.22 times the sum of their covalent radii plus 0.1 Å, and hollows of different stacking aren't told apart.", "search": "The learned potential PET-MAD began 36 scans and 80 guesses with the bonds half made, and refined the lowest, which it also tried at 24 other places. Another learned potential climbed from 32 copies of the lowest tops. DFT tried 4 of the lowest paths, and a lower one may exist. Moves between sites and conformers are taken to be faster than the step. One calculator jumped between all these structures, which is the likely cause of any warning on its trajectory's energy.", "known_errors": ["Against 15 barriers of small molecules on Ru, Rh, Ir and NiAl, derived from measurements (three are those of functionals that match molecular beams, one of them RPBE), the mean absolute error was 0.41 eV (46% of the mean size) in rev-vdW-DF2, 0.50 (55%) in r²SCAN+rVV10, 0.35 (39%) in optB88-vdW and 0.16 (18%) in RPBE. On average rev-vdW-DF2 put the 7 from the gas 0.56 eV (77%) too low, the 5 splittings on the surface 0.29 eV (31%) too low and the 3 recombinations 0.28 eV (22%) too high. In rev-vdW-DF2, 29 differences between them of over 0.2 eV (0.87 on average) were 58% off, and 86% had the right sign. So rev-vdW-DF2 missed our pass mark (0.2 eV and 25%, with differences under 50% off and 85% right in sign). RPBE met it. Trends between faces are barely tested. No measured case had a halogen, a precursor or a large ligand, or was on Mo or a silicide.", "In all 26 whole reactions that were checked against tabulated enthalpies (of metal halides, carbonyls and RuO₄), all four methods put the way from the gaseous precursor to the film too far uphill, by a mean 1.6 to 1.9 eV a molecule (47% to 57% of the mean size). Their spread doesn't show this error, and how it's shared among the steps is unknown.", "A random 162 steps were searched again on PET-MAD alone, about three times as hard and from another seed. In rev-vdW-DF2 its top was over 0.1 eV lower (about 14% of a typical barrier) in 24, and that much higher in 11. Only 10 of the lower ones were converged saddles that lead to the products, and those were at most 0.5 eV lower.", "As a test of the program alone, VASP made r²SCAN+rVV10 single points on the same structures for 1099 steps of smaller fragments without spin. Its barriers differed from our DFT code's by a mean 0.004 eV (0.6% of their mean size), and by at most 0.03."], "outcome": "The top is a saddle that was converged on DFT's forces, with a negative curvature along its mode. DFT relaxations from its two sides gave the structures before and after it. Those could stop at 0.05 eV/Å, so either may be a shelf and no true minimum.", "top_above_the_reactants_eV": {"rev-vdW-DF2": 1.16, "r²SCAN+rVV10": 1.48, "optB88-vdW": 1.03, "RPBE": 1.2, "range": "0.45 eV, 37% of their mean size (0.45 eV without RPBE)"}, "reaction_energy_eV": {"rev-vdW-DF2": 0.06, "r²SCAN+rVV10": 0.2, "optB88-vdW": 0.08, "RPBE": 0.06, "range": "0.14 eV, of values near zero (0.14 eV without RPBE)", "signs": "agree"}, "rates": {"about": "By transition-state theory, at kT/h over the highest in free energy of the top and the two sides, with no tunnelling, diffusion or count of equivalent paths. Where two fragments meet, a constant is per site, and is to be multiplied by both coverages. The adsorbate's atoms vibrate harmonically on a rigid slab, with imaginary modes and those under 50 cm⁻¹ raised to that, which understates the entropy of what is loosely bound.", "°C": [200, 300, 400], "forward": {"rev-vdW-DF2_zero_point_change_to_the_top_eV": -0.03, "rev-vdW-DF2_prefactor_over_the_top_at_300_°C_per_s": "7.6e+12", "log10_rate_constant_per_s": {"rev-vdW-DF2": [0.7, 2.9, 4.4], "r²SCAN+rVV10": [-2.6, 0.1, 2.0], "optB88-vdW": [2.2, 4.0, 5.4], "RPBE": [0.4, 2.6, 4.1], "range": [4.8, 3.9, 3.4], "range_without_RPBE": [4.8, 3.9, 3.4]}}, "backward": {"rev-vdW-DF2_zero_point_change_to_the_top_eV": -0.02, "rev-vdW-DF2_prefactor_over_the_top_at_300_°C_per_s": "1.2e+12", "log10_rate_constant_per_s": {"rev-vdW-DF2": [0.5, 2.5, 3.9], "r²SCAN+rVV10": [-1.4, 1.0, 2.6], "optB88-vdW": [2.1, 3.8, 5.1], "RPBE": [0.2, 2.2, 3.7], "range": [3.5, 2.8, 2.5], "range_without_RPBE": [3.5, 2.8, 2.5]}}}, "in_rev-vdW-DF2": {"apart": {"TiCpCl2*": "Ti to 4 Al and 1 Ti; Cl to 1 Al (×2)", "AlH(CH3)2Cl*": "Al to 2 Al and 1 Ti; C to 1 Al; Cl to 1 Al; H to 1 Al and 1 Ti", "Al(CH3)2Cl*": "Al to 4 Al and 1 Ti; Cl to 2 Al", "TiHCpCl2*": "Ti to 4 Al and 1 Ti; Cl to 1 Al (×2); H to 1 Ti"}, "along_the_path": {"before": {"eV_against_the_top_on_the_structures_mesh": -0.15, "parting_Al14–H24_Å": 1.8, "forming_Ti1–H24_Å": 3.49, "bonded": "Ti to 4 Al and 1 Ti; Cl to 1 Al (×2); H to 1 Al"}, "top": {"eV_against_the_top_on_the_structures_mesh": 0.0, "parting_Al14–H24_Å": 2.01, "forming_Ti1–H24_Å": 2.54, "bonded": "Ti to 4 Al and 1 Ti; Cl to 1 Al (×2); H to 1 Al"}, "after": {"eV_against_the_top_on_the_structures_mesh": -0.7, "parting_Al14–H24_Å": 3.72, "forming_Ti1–H24_Å": 1.8, "bonded": "Ti to 3 Al and 1 Ti; Cl to 1 Al (×2); H to 1 Al"}}, "at_the_top": {"bonds_to_the_slab_Å": {"Ti1–Al(s)": [3.0, 3.06, 3.15, 3.16], "Ti1–Ti(s)": [3.07], "Cl12–Al(s)": [2.34], "Cl13–Al(s)": [2.3], "H24–Al(s)": [1.76]}, "own_bonds_Å": {"Ti1–C2": 2.4, "Ti1–C4": 2.39, "C2–C4": 1.41, "Ti1–C6": 2.42, "C4–C6": 1.43, "Ti1–C8": 2.44, "C6–C8": 1.42, "Ti1–C10": 2.41, "C2–C10": 1.42, "C8–C10": 1.41, "Ti1–Cl12": 2.5, "Ti1–Cl13": 2.54, "Al14–C15": 1.97, "Al14–C19": 1.97, "Al14–Cl23": 2.17, "Al14–H24": 2.01}, "bader_charge_e": -1.46, "bader_charges_e": {"Ti1": 1.36, "C2": -0.12, "C4": -0.18, "C6": -0.24, "C8": -0.1, "C10": -0.12, "Cl12": -0.77, "Cl13": -0.79, "Al14": 2.26, "C15": -0.71, "C19": -0.71, "Cl23": -0.82}, "work_function_eV": {"clean": 4.31, "with_it": 4.71}, "d_band_centre_of_the_bonded_atoms_when_clean_eV": 1.23, "largest_move_of_a_slab_atom_Å": 0.19, "wavenumbers_cm-1": "187i 31 38 52 57 75 77 97 103 111 114 125 130 148 153 158 165 172 180 196 208 237 243 284 291 332 367 436 547 571 584 586 608 665 682 690 741 788 799 822 827 836 900 923 988 1012 1045 1054 1124 1141 1164 1237 1255 1353 1366 1375 1389 1394 1397 1416 1425 2893 2911 2966 2978 2987 2991 3073 3086 3153 3171 3190", "structure_Å": "Ti1 0.00 0.00 1.84; C2 1.10 -1.37 3.47; H3 0.82 -2.39 3.66; C4 2.08 -0.94 2.55; H5 2.67 -1.59 1.90; C6 2.21 0.49 2.69; H7 3.01 1.11 2.28; C8 1.30 0.90 3.70; H9 1.18 1.92 4.05; C10 0.60 -0.23 4.16; H11 -0.19 -0.25 4.92; Cl12 -2.39 -0.37 2.47; Cl13 -0.72 2.40 2.24; Al14 -1.43 -3.74 3.25; C15 -0.02 -5.11 3.14; H16 -0.13 -5.79 4.01; H17 1.00 -4.69 3.20; H18 -0.08 -5.71 2.22; C19 -3.34 -3.98 2.82; H20 -3.57 -5.02 2.50; H21 -3.70 -3.29 2.04; H22 -3.92 -3.79 3.73; Cl23 -1.37 -2.74 5.18; H24 -0.68 -2.44 1.92; Ti(s) -0.20 0.03 -1.22; Al(s) -2.59 -0.68 0.16; Al(s) 2.17 0.88 -0.02; Al(s) 0.03 2.60 0.07; Al(s) -0.46 -2.52 0.17"}}, "notes": ["Whatever has over nine atoms other than H is in a wider cell than the rest. Each energy is taken against its own cell's clean slab."], "doubts": ["Some of these results are doubtful; see the notes after them."], "notes_on_the_results": {"doubts": ["TiCpCl2* has a moment in r²SCAN+rVV10 that differs from rev-vdW-DF2's by over 2 μB, so that energy may include the slab's own magnetism.", "TiHCpCl2* has a moment in r²SCAN+rVV10 that differs from rev-vdW-DF2's by over 2 μB, so that energy may include the slab's own magnetism."]}, "run_times": ["a search for a fragment's poses with the learned potential PET-MAD (125 atoms): 959 s on 16 vCPUs (AMD EPYC).", "a search for a step's saddles with the learned potential PET-MAD (136 atoms): 4,583 s on 16 vCPUs (AMD EPYC).", "rev-vdW-DF2 search for a saddle and its ends in our DFT code, with the learned potential PET-MAD choosing the steps, 2 runs (136 atoms): 665 to 7,581 s each on 16 vCPUs (AMD EPYC, Intel Xeon).", "rev-vdW-DF2 relaxation of a slab in our DFT code (112 atoms): 39 s on 16 vCPUs (AMD EPYC).", "rev-vdW-DF2 single point on a slab in our DFT code, with a search for lower electronic states, 3 runs (112 to 136 atoms): 21 to 288 s each on 16 vCPUs (AMD EPYC).", "r²SCAN+rVV10 single point on a slab in our DFT code, with a search for lower electronic states, 2 runs (112 to 136 atoms): 121 to 169 s each on 16 vCPUs (AMD EPYC, Intel Xeon).", "optB88-vdW single point on a slab in our DFT code, with a search for lower electronic states, 2 runs (112 to 136 atoms): 41 to 126 s each on 16 vCPUs (AMD EPYC, Intel Xeon).", "RPBE single point on a slab in our DFT code, with a search for lower electronic states, 2 runs (112 to 136 atoms): 27 to 28 s each on 16 vCPUs (AMD EPYC).", "searches for saddles and their ends with a learned potential, and not DFT (136 atoms): 36 s on one shared H100.", "rev-vdW-DF2 force constants of an adsorbate by finite differences in our DFT code, 4 runs (136 atoms): 680 to 2,538 s each on 16 vCPUs (AMD EPYC, Intel Xeon)."]}